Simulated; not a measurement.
{"step": "SiH3Cl* → SiH3* + Cl*", "covered_by": "N(CH3)2*, 6 in the cell, or 3.9 a nm²", "face": "TaSi₂(10-12)", "about": "Part of a network of reactions for the thermal atomic layer deposition of TaSi2 on itself. The slab was cut from the crystal at rev-vdW-DF2's lattice (a = 4.800, c = 6.586 Å), and is 7.6 Å thick, with its lowest 52% of atoms held and Si outermost. In rev-vdW-DF2 it had the lowest surface energy of 24 endings of 6 low-index faces that aren't polar, each in its smallest cell, at chemical potentials midway between those of the film's equilibria with its two neighbouring solids. In rev-vdW-DF2's tests of this slab with Cl, CO and an adatom, a finer k-mesh than the energies' moved an energy of adsorption by up to 0.009 eV (0.6%), a wider cell (where the site was the same) by 0.01 eV (0.7%), and more held layers by 0.06 eV (3.8%), where the percentages are of those energies' mean size.", "method": "Plane-wave PAW DFT in our DFT code. rev-vdW-DF2 made the structures and vibrations, from starts that learned potentials proposed, and r²SCAN+rVV10, optB88-vdW and RPBE are single points on those structures. optB88-vdW is close kin to rev-vdW-DF2, so their agreement shows little. RPBE has no dispersion, so it binds large fragments too weakly, to the slab and to each other. A star marks what is adsorbed. Energies are electronic, with no zero-point energy unless they say so. PET-MAD ran with D3 dispersion. The slab is Ta27Si60, with its lowest 45 atoms held, in a cell of 1.53 nm² by 25 Å, with a dipole correction. Its k-mesh is 2×2 shifted for structures and 3×3 shifted for energies, which are extrapolated from a Gaussian smearing of 0.2 eV. Each energy had a search for lower electronic states. rev-vdW-DF2's also tested for a magnet, and the other methods have spin only where it found one. In a bond or a structure the slab's atoms are marked (s) and the layer's (l), and z is from the slab's highest atom under the layer alone. Atoms count as bonded within 1.22 times the sum of their covalent radii plus 0.1 Å, and hollows of different stacking aren't told apart. Wavenumbers are with the slab held still, so by the reduced mass the stretch of a bond to one of its atoms is too low, by up to about half where that atom is much the lighter. The layer is held still too, so the stretch of a heavy atom's bond to one of its light atoms can be several times too low. The layer's copies are spectators, and whatever the equation names is added to them. Every structure has that same count, which stay whole on the slab but are arranged anew, and its energy is taken against the layer alone, as its own search arranged it, which needn't be the lowest way. What is added can squeeze the spectators into the rest of a small cell, which can cost more than on a wide face at this coverage. Only a metal atom that is added, bare or in a complex, may bond to spectators, and not if one of its ligands is their like. Any other bond to one counts as another species, and so as another step. Whether such a layer would form, or last at a process's temperature, isn't tested here. Each reactant and product is at its lowest found, in a cell of its own with the whole layer. But SiH3Cl* was sought by landing the free molecule, so a lower form may lie behind a barrier. A path may pass through such a form, and the values still count from the given one.", "the_layer_alone_in_rev-vdW-DF2": {"copies_by_their_bonds": {"N to 1 Si and 1 Ta": 3, "N to 1 Si": 3}}, "search": "The learned potential PET-MAD began 18 scans and 40 guesses with the bonds half made, tried tops in 64 further arrangements of the spectators, and refined the lowest. DFT tried 3 of its lowest paths, and a lower one may exist. Moves between sites, of the spectators too, are taken to be faster than the step.", "known_errors": ["Against 15 barriers of small molecules on Ru, Rh, Ir and NiAl, derived from measurements (three are those of functionals that match molecular beams, one of them RPBE), the mean absolute error was 0.41 eV (46% of the mean size) in rev-vdW-DF2, 0.50 (55%) in r²SCAN+rVV10, 0.35 (39%) in optB88-vdW and 0.16 (18%) in RPBE. On average rev-vdW-DF2 put the 7 from the gas 0.56 eV (77%) too low, the 5 splittings on the surface 0.29 eV (31%) too low and the 3 recombinations 0.28 eV (22%) too high. In rev-vdW-DF2, 29 differences between them of over 0.2 eV (0.87 on average) were 58% off, and 86% had the right sign. So rev-vdW-DF2 missed our pass mark (0.2 eV and 25%, with differences under 50% off and 85% right in sign). RPBE met it. Trends between faces are barely tested. No measured case had a halogen, a precursor or a large ligand, or was on Mo or a silicide.", "That check is of clean faces. Among spectators only two values were checked, water's binding among O on Ru and CO's barrier to burning among O on Rh (with 0.44 of a layer, against the measured 0.5), and the mean absolute error was 0.18 eV (20% of the mean size) in rev-vdW-DF2, 0.33 (37%) in r²SCAN+rVV10, 0.18 (21%) in optB88-vdW and 0.27 (30%) in RPBE. These are too few for a pass.", "A lower arrangement may exist. A fragment that is no step's reactant has seldom had such a start.", "Of 161 random states and tops on covered faces, a search twice as long from another seed found one lower by over 0.1 eV for 29 (18%), by 1.12 eV at most, and only a higher one for 25. It found one for 1 of the 2 that had none.", "In 14 random cases with no spin in the narrower cells, VASP's r²SCAN+rVV10 gave the saddles' heights over their two ends within 0.008 eV of this program's on average (1.0% of their mean size), and 0.04 eV at worst."], "outcome": "The top is a saddle that was converged on DFT's forces, with a negative curvature along its mode. DFT relaxations from its two sides gave the structures before and after it. Those could stop at 0.05 eV/Å, so either may be a shelf and no true minimum.", "top_above_the_reactants_eV": {"covered": {"rev-vdW-DF2": 0.96, "r²SCAN+rVV10": 0.98, "optB88-vdW": 1.11, "RPBE": 2.0, "range": "1.04 eV, 82% of their mean size (0.15 eV without RPBE)"}, "clean": {"rev-vdW-DF2": 0.25, "r²SCAN+rVV10": 0.27, "optB88-vdW": 0.3, "RPBE": 0.27}}, "top_above_the_free_molecule_eV": {"covered": {"rev-vdW-DF2": 0.64, "r²SCAN+rVV10": 0.64, "optB88-vdW": 0.69, "RPBE": 2.21, "range": "1.57 eV, 150% of their mean size (0.05 eV without RPBE)", "signs": "agree"}, "clean": {"rev-vdW-DF2": -0.71, "r²SCAN+rVV10": -0.76, "optB88-vdW": -0.5, "RPBE": 0.08}}, "top_above_the_products_eV": {"covered": {"rev-vdW-DF2": 1.47, "r²SCAN+rVV10": 1.67, "optB88-vdW": 1.36, "RPBE": 1.72, "range": "0.36 eV, 23% of their mean size (0.31 eV without RPBE)"}, "clean": {"rev-vdW-DF2": 0.77, "r²SCAN+rVV10": 0.88, "optB88-vdW": 0.9, "RPBE": 0.68}}, "reaction_energy_eV": {"covered": {"rev-vdW-DF2": -0.51, "r²SCAN+rVV10": -0.68, "optB88-vdW": -0.24, "RPBE": 0.27, "range": "0.95 eV, 224% of their mean size (0.44 eV without RPBE)", "signs": "differ, but only by RPBE's"}, "clean": {"rev-vdW-DF2": -0.52, "r²SCAN+rVV10": -0.61, "optB88-vdW": -0.6, "RPBE": -0.4}}, "rise_of_the_top_from_the_clean_face_eV": {"rev-vdW-DF2": 1.35, "r²SCAN+rVV10": 1.41, "optB88-vdW": 1.19, "RPBE": 2.13, "range": "0.94 eV, 62% of their mean size (0.22 eV without RPBE)", "signs": "agree"}, "rates": {"about": "By transition-state theory, at kT/h over the highest in free energy of the top and the two sides, with no tunnelling, diffusion or count of equivalent paths. Where two fragments meet, a constant is per site, and is to be multiplied by both coverages. The adsorbate's atoms vibrate harmonically on a rigid slab, with imaginary modes and those under 50 cm⁻¹ raised to that, which understates the entropy of what is loosely bound. They leave out the layer's own vibrations and the entropy of its arrangements.", "°C": [200, 300, 400], "forward": {"rev-vdW-DF2_zero_point_change_to_the_top_eV": -0.04, "rev-vdW-DF2_prefactor_over_the_top_at_300_°C_per_s": "4.2e+10", "log10_rate_constant_per_s": {"rev-vdW-DF2": [0.9, 2.6, 3.7], "r²SCAN+rVV10": [0.6, 2.4, 3.6], "optB88-vdW": [-0.8, 1.2, 2.6], "RPBE": [-10.2, -6.6, -4.0], "range": [11.1, 9.2, 7.7], "range_without_RPBE": [1.7, 1.4, 1.1]}}, "backward": {"rev-vdW-DF2_zero_point_change_to_the_top_eV": 0.04, "rev-vdW-DF2_prefactor_over_the_top_at_300_°C_per_s": "7.0e+12", "log10_rate_constant_per_s": {"rev-vdW-DF2": [-3.2, -0.4, 1.6], "r²SCAN+rVV10": [-5.3, -2.1, 0.1], "optB88-vdW": [-2.0, 0.6, 2.4], "RPBE": [-5.9, -2.6, -0.3], "range": [3.9, 3.2, 2.7], "range_without_RPBE": [3.3, 2.7, 2.3]}}, "from_the_gas": {"about": "Of an ideal gas that is trapped at every collision, and then either leaves or takes this step, on 15 sites a nm². It assumes a free way to where the path begins, which may be a ready hole in the layer, so the real chance may be orders of magnitude lower.", "collisions_per_site_and_s_at_10_Pa": [9900.0, 9000.0, 8300.0], "log10_chance_per_collision_if_the_way_in_is_free": {"rev-vdW-DF2": [-11.4, -10.2, -9.2], "r²SCAN+rVV10": [-11.5, -10.2, -9.2], "optB88-vdW": [-12.0, -10.6, -9.6], "RPBE": [-28.2, -24.0, -21.0], "range": [16.8, 13.8, 11.8], "range_without_RPBE": [0.6, 0.4, 0.4]}}}, "in_rev-vdW-DF2": {"apart": {"SiH3Cl*": "it lies clear of the slab", "Cl*": "Cl to 1 Si and 1 Ta", "SiH3*": "Si to 2 Si and 2 Ta; H to 1 Ta (×2)"}, "along_the_path": {"before": {"eV_against_the_top_on_the_structures_mesh": -0.44, "parting_Si1–Cl5_Å": 2.33, "bonded": "Si to 1 Si and 1 Ta; H to 1 Ta; Cl to 1 Ta"}, "top": {"eV_against_the_top_on_the_structures_mesh": 0.0, "parting_Si1–Cl5_Å": 3.63, "bonded": "Si to 1 Ta; H to 1 Ta; Cl to 1 Ta"}, "after": {"eV_against_the_top_on_the_structures_mesh": -1.12, "parting_Si1–Cl5_Å": 5.09, "bonded": "Si to 1 Si and 1 Ta; H to 1 Ta; Cl to 1 Si and 1 Ta"}}, "at_the_top": {"bonds_to_the_slab_Å": {"Si1–Ta(s)": [2.51], "H2–Ta(s)": [1.98], "Cl5–Ta(s)": [2.56]}, "own_bonds_Å": {"Si1–H2": 1.64, "Si1–H3": 1.5, "Si1–H4": 1.5}, "bader_charge_e": -0.92, "bader_charges_e": {"Si1": 1.6, "H2": -0.57, "H3": -0.65, "H4": -0.66, "Cl5": -0.63}, "work_function_eV": {"the_layer_alone": 3.4, "with_it": 3.56}, "wavenumbers_cm-1": "35i 108 142 187 227 286 401 545 598 624 995 1105 1381 2117 2133", "to_the_nearest_spectators_Å": ["Cl5–H(l) 2.17", "Cl5–H(l) 2.48", "Si1–H(l) 2.87"], "structure_Å": "Si1 0.00 0.00 1.32; H2 -0.82 0.91 0.22; H3 -0.96 -0.57 2.32; H4 0.68 1.04 2.15; Cl5 0.97 -3.50 1.49; Ta(s) 0.06 -0.15 -1.19; Ta(s) 1.61 -3.22 -0.97; H(l) -1.06 -2.70 1.39; H(l) 3.19 -3.61 2.58; H(l) -2.09 1.70 2.33"}}, "notes": ["SiH3Cl* is bound differently on the clean face (Si to 1 Si and 2 Ta; H to 1 Ta (×2)), so the two faces' values are of unlike states.", "In RPBE the reactant lies above the free molecule at this structure, so barriers and rates from that state mean little there."], "doubts": ["Some of these results are doubtful; see the notes after them."], "notes_on_the_results": {"doubts": ["SiH3Cl* has a pose 0.19 eV lower in rev-vdW-DF2 that counts as broken, though its Si–H distance is only 1.92 Å, so its energy depends on where a bond is taken to end.", "In rev-vdW-DF2 2 of 4 starts of SiH3Cl* didn't stay as they were. The lowest of those became SiH2Cl* + H*, 0.27 eV below the given state, which may be short-lived.", "On PET-MAD 7 of 40 starts of SiH3Cl* on the clean face broke up, so it may split as it lands. Its state is only the lowest that stayed whole.", "SiH3*, with the layer, moves an atom of the slab by about 0.87 Å, so it doesn't simply lie on the face as that was cut."]}, "run_times": ["a search for a fragment's layers with the learned potential PET-MAD (195 atoms): 5,855 s on 16 vCPUs (Intel Xeon).", "anneals by molecular dynamics, and relaxations with a learned potential, and not DFT (141 atoms): 106 s on one shared H100.", "relaxations with a learned potential, and not DFT (141 atoms): 1 s on one shared H100.", "rev-vdW-DF2 relaxation of a slab in our DFT code, 5 runs (141 atoms): 194 to 355 s each on 16 vCPUs (AMD EPYC).", "rev-vdW-DF2 single point on a slab in our DFT code, with a search for lower electronic states, 3 runs (141 to 146 atoms): 39 to 672 s each on 16 vCPUs (AMD EPYC).", "a search for a fragment's poses with the learned potential PET-MAD (92 atoms): 499 s on 16 vCPUs (AMD EPYC).", "a search for a step's saddles with the learned potential PET-MAD, 2 runs (92 to 146 atoms): 617 to 2,339 s each on 16 vCPUs (AMD EPYC).", "a search for a fragment's poses among spectators with the learned potential PET-MAD (146 atoms): 1,640 s on 16 vCPUs (Intel Xeon).", "rev-vdW-DF2 search for a saddle and its ends in our DFT code, with the learned potential PET-MAD choosing the steps (146 atoms): 3,507 s on 16 vCPUs (AMD EPYC).", "r²SCAN+rVV10 single point on a slab in our DFT code, with a search for lower electronic states, 2 runs (141 to 146 atoms): 271 to 370 s each on 16 vCPUs (AMD EPYC).", "optB88-vdW single point on a slab in our DFT code, with a search for lower electronic states, 2 runs (141 to 146 atoms): 107 to 117 s each on 16 vCPUs (AMD EPYC, Intel Xeon).", "RPBE single point on a slab in our DFT code, with a search for lower electronic states, 2 runs (141 to 146 atoms): 91 to 116 s each on 16 vCPUs (AMD EPYC, Intel Xeon).", "rev-vdW-DF2 force constants of an adsorbate by finite differences in our DFT code (146 atoms): 960 s on 16 vCPUs (Intel Xeon)."]}